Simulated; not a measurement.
{"formula": "WIr", "space_group": "Pmma", "property": "relaxed structure and formation energy", "method": {"name": "r²SCAN", "program": "dft", "known_error": "On alloys and other crystals with few anions or none in our tests, it missed measured formation enthalpies by 0.05 eV per atom and volumes by 1.5% on average."}, "notes": ["A learned potential took the relaxation's first steps, and DFT finished it. No distortion of lower symmetry was looked for, except any that an order of spins or orbitals brings, so the crystal may be unstable against one.", "The values with spin–orbit coupling rest on a further run, with no atom moved. All the others leave it out.", "The hull is built from a list of measured and predicted phases of these elements, in the same method. Most of those were relaxed by a learned potential and then loosely by DFT, which in a few left the potential's cell as it was.", "In our tests the cohesive energies of 22 transition metals missed by 0.4 eV per atom on average, and a compound carries its elements' errors in proportion.", "The states at the Fermi level are averaged over about 0.1 eV.", "The formation energy is relative to bcc W and fcc Ir."], "values": {"formation_energy_eV_per_atom": -0.301, "energy_above_hull_meV_per_atom": 0, "cohesive_energy_eV_per_atom": 7.85, "band_gap_eV": 0.0, "states_at_fermi_level_per_eV_per_atom": 0.59, "unenhanced_sommerfeld_coefficient_mJ_per_K2_per_mol_of_atoms": 1.4, "density_g_per_cm3": 20.99, "volume_Å3_per_atom": 14.87, "magnetic_order": "none", "formation_energy_with_spin_orbit_eV_per_atom": -0.298, "band_gap_with_spin_orbit_eV": 0.0, "states_at_fermi_level_with_spin_orbit_per_eV_per_atom": 0.58, "dimensions_of_bonding": 3, "is_polar": false, "nearest_neighbours_Å": {"W–Ir": 2.72}, "neighbours": {"W": "8 Ir (4 at 2.72, 2 at 2.76 and 2 at 2.80 Å) and 4 W (2 at 2.77 and 2 at 2.78 Å) [anticuboctahedron]", "Ir": "8 W (4 at 2.72, 2 at 2.76 and 2 at 2.80 Å) and 4 Ir (2 at 2.77 and 2 at 2.81 Å) [anticuboctahedron]"}, "lowest_mixture_of_other_formulas": [{"formula": "WIr2", "space_group": "Pnma", "share_of_atoms": 0.75, "formation_energy_eV_per_atom": -0.367, "structure_is_from": "Alexandria"}, {"formula": "W", "share_of_atoms": 0.25}], "energy_above_that_mixture_meV_per_atom": -26}, "measured": ["Measured at an unlisted temperature: a = 4.452 Å, b = 2.760 Å and c = 4.811 Å (Giessen et al., Journal of the Less-Common Metals 10, 147, 1966; COD 1523681). The relaxed volume is 0.6% larger. In the measured cell, the relaxed fractional coordinates put every atom within 0.05 Å of its measured place.", "Measured: volume 14.78 Å³/atom (diffraction)."], "structure": {"cell": {"a": 4.456, "b": 2.766, "c": 4.827}, "sites": [["W", "2e", 0.25, 0, 0.1724], ["Ir", "2f", 0.25, 0.5, 0.6768]], "relaxed_in": "r²SCAN", "before_relaxation": {"source": "a measured one from the Crystallography Open Database", "space_group": "Pmma", "cell": {"a": 4.452, "b": 2.76, "c": 4.811}, "sites": [["W", "2e", 0.25, 0, 0.167], ["Ir", "2f", 0.25, 0.5, 0.667]]}}, "notes_on_the_results": {"notes": ["Learned potentials relaxed some other structures of this formula and put them higher, and DFT didn't calculate them. The nearest is in space group P-6m2, and is estimated to lie about 155 meV per atom higher.", "The relaxed crystal is itself among the listed phases, one from the Materials Project, and the Materials Project or the COD lists a sample in its space group.", "No lower state came from starting with parallel or opposed spins."]}, "run_times": {"relaxation_and_ground_state": ["r²SCAN single point, 12 runs: from 3 s (4 atoms, 540 k-points, light settings) to 24 s (8 atoms, 264 k-points, spin-polarised, light settings) on 4 vCPUs (AMD EPYC), summing to 2.9 min.", "r²SCAN relaxation (4 atoms, 616 k-points, 7 steps): 27 s on 4 vCPUs (AMD EPYC).", "r²SCAN relaxation (4 atoms, 3,520 k-points, 6 steps): 30 s on 16 vCPUs (AMD EPYC).", "r²SCAN single point with band energies (4 atoms, 672 k-points, bands at 570 k-points): 12 s on 4 vCPUs (AMD EPYC).", "r²SCAN single point with density of states (4 atoms, 2,592 k-points): 18 s on 4 vCPUs (AMD EPYC).", "r²SCAN+SOC single point with density of states (4 atoms, 2,592 k-points): 34 s on 16 vCPUs (AMD EPYC).", "Together these used 32 vCPU-minutes."]}}